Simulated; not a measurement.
{"formula": "Na3ScAs2Se6", "space_group": "C2/m", "property": "refractive index and optical absorption", "method": {"name": "r²SCAN by independent particles, moved to HSE06's gap, without excitons, local fields, phonons or spin–orbit coupling", "program": "dft", "known_error": "In our tests on 54 crystals with direct gaps over 1.2 eV, it missed the refractive index measured below the gap by 3% on average, while Abbe numbers were about a quarter too high, and absorption near the edge was often only half the measured."}, "notes": ["The onsets share the error of HSE06's gap. In our tests on 150 semiconductors to which it gave 1 to 4 eV, HSE06 missed the measured gap by 0.3 eV on average, and was up to about 1 eV too narrow in ionic ones.", "Coordinates of k are in the reciprocal axes of the conventional cell.", "The remaining notes are on the crystal's structure and ground state.", "The gap in r²SCAN is typically 20 to 30% too narrow, by our tests."], "values": {"refractive_index_at_long_wavelengths": 3.22, "electronic_permittivity": 10.3, "refractive_index_at_589_nm": 4.13, "refractive_index_at_589_nm_by_polarisation": {"perpendicular to the ab plane": 3.21, "along b": 4.51, "along a": 4.51}, "birefringence_at_long_wavelengths": 0.533, "birefringence_at_589_nm": 1.302, "abbe_number": null, "onset_of_direct_absorption_at_1_per_μm_eV": 2.34, "onset_above_band_gap_eV": 0.28, "onset_of_direct_absorption_at_10_per_μm_eV": 2.37, "direct_absorption_at_589_nm_per_μm": 0, "efficiency_of_an_ideal_solar_cell_0.5_μm_thick_by_direct_absorption_percent": 13.5}, "structure": {"cell": {"a": 6.809, "b": 11.799, "c": 7.251, "beta": 108.24}, "sites": [["Na", "2a", 0, 0, 0], ["Na", "4g", 0, 0.3307, 0], ["Sc", "2d", 0, 0.5, 0.5], ["As", "4h", 0, 0.1667, 0.5], ["Se", "4i", 0.2384, 0, 0.7182], ["Se", "8j", 0.2394, 0.3327, 0.7165]], "relaxed_in": "r²SCAN", "starting_structure": "a calculated one from the Alexandria database"}, "ground_state": {"method": "r²SCAN", "program": "dft", "energy_above_hull_meV_per_atom": 54, "magnetic_order": "none"}, "notes_on_the_results": {"notes": ["Every transition is moved up by 0.36 eV, which makes the least direct gap 2.34 eV, as in HSE06. The band gap in HSE06 is 2.05 eV, and without phonons nothing is absorbed between the two.", "The transition across r²SCAN's least direct gap, at the zone-boundary point k = (0, 1, 0), is allowed: its Kane energy 2|p|²/m is 4.47 eV, as a mean over polarisations.", "Some polarisation reaches 1 per μm at 2.34 eV, and at 2.42 eV all of them do, a spread of 0.09 eV. The first polarisation lies along a and the last perpendicular to the ab plane, 87° apart.", "Up to 9 eV, the mean ε₂, smoothed by 0.1 eV, has peaks of 17 at 2.5 eV and 20 at 4.0 eV.", "The mean index rises by 0.3372 from 656 to 486 nm, for an Abbe number of 9.3, which doesn't count, since the crystal absorbs at or near those wavelengths.", "Sunlight (AM1.5G) offers 13.4 mA/cm² above the band gap of 2.05 eV, of which a film 500 nm thick on a mirror, with no reflection at its front, absorbs 8.4 by direct transitions. With only the radiative loss of a perfect absorber with that gap, a film's efficiency would be 13.5%."]}, "run_times": {"this_property": ["HSE06 single point with band energies (12 atoms, 36 k-points, bands at 6 k-points): 17 s on 16 vCPUs (AMD EPYC).", "r²SCAN single point with independent-particle optics (12 atoms, 4×4×4 k-mesh, 139 bands, k·p interpolation between the k-points): 1.8 min on 4 vCPUs (Intel Xeon).", "r²SCAN single point with independent-particle optics (12 atoms, 4×4×4 k-mesh, 1 k-point for the optics, 26 empty bands): 25 s on 4 vCPUs (Intel Xeon).", "Together these used 13 vCPU-minutes."]}}